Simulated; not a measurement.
{"material": "amorphous SiO₂/largely crystalline HfO₂ with an oxide layer of Sc", "family": "dipole layers between amorphous silica and largely crystalline hafnia", "design": {"dopant": "Sc", "codopant": null, "share": 50}, "added_cations_1e14_per_cm2": {"Sc": 7.26}, "method": "Learned potentials made this structure. NEP89 quenched the two films, and PET-MAD relaxed them, and then, with every mass set to 25 u, melted the middle of the stack at 5000 K, held it at 3200 K for 4.5 ps, cooled it to 1400 K in 9 ps and then to 100 K, and relaxed it. r²SCAN at 500 eV (PAW, Γ point, dipole correction) then relaxed it for up to 12 steps, towards 0.12 eV/Å. Atoms tagged 0 stayed where the potentials put them, and those tagged 2 moved as one body. The undoped stacks' and crystalline oxides' values were calculated beforehand in the DFT code, with the same PAW files. A threshold shift is the vacuum step of a blank, which is the same stack with a layer of HfO₂, less this stack's.", "check_against_measurements": "This method missed its check: for six elements, differences between mean shifts were 0.32 V off, where 0.25 was allowed and predicting no change gives 0.44. That supports a large change's direction, and not its size. The other quantities are unchecked. Measured with Sc alone, in other stacks: −0.05 V for a whole film of its oxide, with fixed charge taken out (Adachi et al., ECS Transactions 11(4), 157, 2007).", "limits": "There is no silicon channel, gate metal or fixed charge, and the layer was put at the interface by hand. The potentials have no explicit long-range electrostatics. PET-MAD's energies favour large dipoles more than r²SCAN's do, so it probably exaggerates differences between layers. The slab's free faces can set its gap. The melt's height is fixed by an assumed volume for each oxide, which the added thickness mostly repeats.", "note": "This is one small glass. Its step scatters from glass to glass by 0.6 to 1.2 V, depending on the layer, so only the mean of many is a prediction. A state's shares are as the DFT code divides it among the atoms, and another division would give other shares.", "zero_of_the_shifts": "The blank only adds HfO₂ to HfO₂, which should shift nothing, yet its vacuum step lies 0.26 ± 0.05 V from that of the stack with no layer, for an unknown cause. So the zero of these shifts is unsure by about that much, and those from the blank were mostly more negative than the measured ones. This layer's mean shift is negative from the blank and positive from the stack with no layer, so the calculation doesn't show which way it moves a threshold.", "threshold_shift_of_all_cells_V": {"mean": -0.062, "standard_error": 0.065, "cells": 127, "mean_from_the_stack_with_no_layer": 0.209}, "r2SCAN": {"vacuum_step_hafnia_less_silica_eV": -0.286, "slab_gap_eV": 3.288, "highest_filled_state_shares": {"O": 0.96, "Si": 0.0, "Hf": 0.04, "Sc": 0.0}, "lowest_empty_state_shares": {"O": 0.39, "Si": 0.01, "Hf": 0.21, "Sc": 0.39}, "threshold_shift_V": -1.306, "largest_force_left_eV_per_angstrom": 0.284, "dopants": {"Sc": {"effective_coordination_number": 4.68, "oxygen_bond_angstrom": 2.063, "share_of_its_oxygens_on_Si": 0.39, "share_of_its_oxygens_on_Hf": 0.68}}, "Si_O_Si_bridges": 42, "oxygens_on_one_Si": 12, "O_O_bonds": 0}, "structure_from_the_learned_potentials": {"cell_angstrom": [10.5, 10.5, 29.0], "elements": "O O O Si O Si O Si O O O Si Si O Si O Si O O Si O O O Si Si O O O Si Si O Si O Si O Si O Si O Si O O Si O Si O O O O Si O O O O O O O O O O Si O Si O Si O O O O O Si O O O O O Hf O Hf Hf Hf Hf O O O O Hf O O Hf O O Hf O O Hf O O Hf O O O Hf O O O O Hf O Hf Hf O O O Hf O Hf O Hf O Hf O O Hf O O O O O O O O O O Hf Hf O Hf O Hf O O Hf O Sc O O Sc Sc O O O O O O Sc O O O Sc Sc O Sc Sc", "tags": "00010110010111000001011011011100011010101001101101001010110000110101000111112111221121212222221222112111212122122211121211122221211211212212211211111111111111111111", "positions_angstrom": [[5.747, 2.725, 7.83], [1.735, 3.892, 5.862], [0.318, 4.396, 8.008], [6.322, 2.938, 9.35], [6.294, 5.914, 7.691], [5.75, 5.39, 15.124], [2.383, 4.362, 9.835], [0.259, 4.372, 6.381], [9.318, 0.576, 5.6], [8.663, 1.752, 15.046], [5.131, 6.697, 5.595], [10.189, 9.644, 11.748], [0.923, 4.973, 9.395], [0.676, 2.95, 12.319], [8.843, 1.992, 6.26], [10.344, 5.91, 5.978], [7.461, 5.685, 8.793], [9.013, 8.357, 6.24], [1.593, 8.544, 7.964], [7.586, 1.121, 11.581], [6.5, 4.325, 5.64], [5.488, 8.725, 10.055], [0.898, 0.278, 12.138], [5.953, 2.95, 6.242], [1.382, 8.15, 9.51], [6.646, 8.125, 12.268], [3.918, 0.04, 8.827], [9.44, 4.879, 13.149], [0.069, 4.513, 12.076], [4.146, 8.933, 9.197], [9.634, 3.344, 5.77], [9.035, 6.769, 6.442], [1.346, 0.962, 8.633], [3.384, 3.417, 10.743], [6.985, 6.39, 15.221], [6.416, 5.857, 6.061], [0.236, 8.955, 10.348], [2.049, 9.017, 6.482], [7.066, 1.69, 10.098], [10.226, 0.905, 8.663], [7.088, 6.543, 10.128], [4.352, 7.884, 7.934], [3.193, 3.701, 6.59], [1.072, 6.574, 9.481], [5.975, 7.428, 10.951], [0.735, 9.336, 5.624], [2.852, 8.49, 10.135], [4.688, 6.54, 11.347], [9.304, 1.963, 7.829], [6.064, 9.443, 13.057], [8.743, 6.346, 8.015], [9.842, 10.011, 7.937], [10.285, 4.564, 10.495], [4.4, 3.028, 5.677], [8.769, 10.412, 11.535], [3.531, 5.275, 7.071], [4.913, 3.297, 10.176], [3.401, 3.984, 12.288], [7.236, 1.981, 5.925], [2.794, 10.474, 6.589], [9.833, 9.723, 6.336], [7.792, 6.409, 5.487], [0.975, 1.676, 11.269], [4.453, 9.294, 13.226], [3.943, 6.858, 6.697], [10.23, 1.535, 10.208], [7.516, 4.09, 9.11], [10.288, 8.582, 12.945], [2.828, 7.73, 5.884], [3.059, 2.506, 7.712], [2.815, 0.906, 7.942], [6.327, 0.309, 12.209], [2.067, 0.14, 19.538], [10.492, 2.654, 17.706], [3.052, 9.495, 15.829], [2.849, 1.349, 14.415], [0.504, 5.524, 23.083], [2.146, 2.688, 19.835], [10.446, 1.394, 16.162], [0.48, 1.478, 19.445], [2.256, 8.188, 21.978], [7.503, 5.524, 23.083], [2.215, 4.859, 15.099], [10.154, 6.386, 15.6], [7.505, 6.777, 21.499], [7.477, 7.692, 17.768], [9.254, 8.188, 21.981], [5.68, 2.153, 19.716], [7.502, 4.053, 21.695], [5.751, 2.937, 21.985], [0.503, 9.303, 21.695], [9.252, 4.376, 23.51], [7.505, 0.272, 23.089], [7.502, 1.526, 21.507], [2.263, 7.456, 14.182], [0.504, 0.271, 23.089], [5.758, 9.625, 23.51], [2.254, 4.374, 23.513], [3.222, 6.435, 16.064], [2.18, 7.972, 19.731], [7.506, 9.305, 21.692], [7.042, 4.735, 17.863], [5.744, 8.654, 18.157], [9.295, 2.79, 19.933], [5.749, 1.569, 23.461], [4.181, 10.384, 18.055], [2.252, 6.817, 23.451], [0.516, 6.91, 19.277], [5.754, 6.82, 23.453], [4.002, 5.524, 23.081], [0.506, 4.738, 16.383], [4.0, 4.051, 21.693], [9.252, 9.623, 23.513], [9.255, 1.567, 23.461], [3.645, 0.936, 16.226], [9.454, 7.969, 19.807], [2.359, 9.196, 18.084], [2.251, 1.564, 23.464], [7.377, 0.447, 15.815], [5.751, 4.379, 23.507], [3.727, 1.491, 19.395], [4.796, 5.186, 16.489], [5.987, 9.511, 19.867], [2.252, 2.934, 21.988], [0.503, 6.776, 21.498], [4.004, 6.777, 21.498], [2.256, 9.622, 23.508], [9.234, 0.264, 19.254], [9.256, 6.818, 23.455], [1.559, 0.607, 17.083], [0.503, 8.381, 17.786], [0.503, 1.524, 21.506], [9.922, 5.396, 18.261], [0.634, 2.952, 15.114], [9.252, 2.936, 21.987], [8.672, 3.692, 18.253], [4.001, 1.525, 21.506], [5.756, 8.188, 21.979], [8.972, 4.185, 16.181], [4.006, 0.272, 23.088], [4.008, 9.304, 21.694], [6.982, 10.153, 17.662], [7.208, 0.794, 19.479], [0.504, 4.051, 21.696], [2.714, 9.503, 13.92], [2.528, 1.984, 10.847], [5.571, 1.42, 15.896], [8.211, 6.144, 16.686], [0.292, 6.882, 13.798], [7.995, 2.389, 12.474], [3.87, 2.498, 17.585], [7.484, 2.083, 17.772], [6.322, 3.881, 14.91], [9.294, 10.227, 16.395], [3.992, 7.778, 17.524], [9.079, 9.07, 18.108], [6.803, 9.618, 14.5], [4.567, 6.063, 14.237], [1.242, 5.601, 12.446], [5.76, 3.26, 17.086], [3.365, 6.066, 12.665], [1.848, 5.95, 17.428], [8.223, 3.471, 14.128], [2.224, 3.172, 13.916]]}, "structure_after_r2SCAN": {"cell_angstrom": [10.5, 10.5, 29.0], "elements": "O O O Si O Si O Si O O O Si Si O Si O Si O O Si O O O Si Si O O O Si Si O Si O Si O Si O Si O Si O O Si O Si O O O O Si O O O O O O O O O O Si O Si O Si O O O O O Si O O O O O Hf O Hf Hf Hf Hf O O O O Hf O O Hf O O Hf O O Hf O O Hf O O O Hf O O O O Hf O Hf Hf O O O Hf O Hf O Hf O Hf O O Hf O O O O O O O O O O Hf Hf O Hf O Hf O O Hf O Sc O O Sc Sc O O O O O O Sc O O O Sc Sc O Sc Sc", "tags": "00010110010111000001011011011100011010101001101101001010110000110101000111112111221121212222221222112111212122122211121211122221211211212212211211111111111111111111", "positions_angstrom": [[5.747, 2.725, 7.83], [1.735, 3.892, 5.862], [0.318, 4.396, 8.008], [6.365, 2.902, 9.341], [6.294, 5.914, 7.691], [5.946, 5.13, 15.006], [2.415, 4.313, 9.806], [0.259, 4.372, 6.381], [9.318, 0.576, 5.6], [9.011, 1.536, 14.836], [5.131, 6.697, 5.595], [10.285, 9.608, 11.752], [0.966, 4.954, 9.375], [0.741, 2.936, 12.201], [8.843, 1.992, 6.26], [10.344, 5.91, 5.978], [7.461, 5.685, 8.793], [9.013, 8.357, 6.24], [1.593, 8.544, 7.964], [7.674, 1.056, 11.528], [6.5, 4.325, 5.64], [5.505, 8.72, 10.028], [0.953, 0.281, 12.057], [5.953, 2.95, 6.242], [1.422, 8.121, 9.505], [6.576, 8.081, 12.252], [3.918, 0.04, 8.827], [9.549, 4.888, 13.092], [0.145, 4.492, 12.005], [4.159, 8.938, 9.191], [9.634, 3.344, 5.77], [9.035, 6.769, 6.442], [1.346, 0.962, 8.633], [3.422, 3.348, 10.687], [7.134, 6.178, 15.168], [6.416, 5.857, 6.061], [0.263, 8.88, 10.351], [2.049, 9.017, 6.482], [7.118, 1.634, 10.044], [10.226, 0.905, 8.663], [7.081, 6.533, 10.122], [4.352, 7.884, 7.934], [3.193, 3.701, 6.59], [1.151, 6.545, 9.435], [5.942, 7.405, 10.922], [0.735, 9.336, 5.624], [2.873, 8.498, 10.132], [4.649, 6.512, 11.275], [9.304, 1.963, 7.829], [6.102, 9.434, 13.043], [8.743, 6.346, 8.015], [9.842, 10.011, 7.937], [10.299, 4.572, 10.442], [4.4, 3.028, 5.677], [8.835, 10.307, 11.523], [3.531, 5.275, 7.071], [4.954, 3.244, 10.155], [3.462, 3.848, 12.242], [7.236, 1.981, 5.925], [2.794, 10.474, 6.589], [9.833, 9.723, 6.336], [7.792, 6.409, 5.487], [1.006, 1.655, 11.182], [4.491, 9.427, 13.317], [3.943, 6.858, 6.697], [10.211, 1.526, 10.187], [7.516, 4.09, 9.11], [10.566, 8.606, 12.992], [2.828, 7.73, 5.884], [3.059, 2.506, 7.712], [2.815, 0.906, 7.942], [6.4, 0.28, 12.168], [2.457, -0.215, 19.488], [10.781, 2.439, 17.358], [3.049, 9.261, 15.777], [2.43, 1.088, 14.641], [0.803, 5.145, 22.833], [2.44, 2.359, 19.577], [10.895, 1.128, 15.795], [0.821, 1.137, 19.111], [2.554, 7.809, 21.729], [7.802, 5.145, 22.833], [2.424, 4.625, 14.955], [10.333, 6.198, 15.532], [7.804, 6.398, 21.25], [7.735, 7.438, 17.679], [9.552, 7.808, 21.732], [5.984, 1.885, 19.402], [7.801, 3.674, 21.446], [6.049, 2.558, 21.736], [0.802, 8.924, 21.446], [9.551, 3.997, 23.261], [7.804, -0.107, 22.839], [7.8, 1.147, 21.258], [2.414, 7.217, 14.102], [0.802, -0.108, 22.84], [6.057, 9.246, 23.261], [2.552, 3.995, 23.263], [3.458, 6.152, 15.996], [2.479, 7.599, 19.522], [7.805, 8.926, 21.442], [7.27, 4.422, 17.768], [6.037, 8.416, 17.943], [9.578, 2.397, 19.658], [6.047, 1.19, 23.212], [4.462, 10.116, 17.794], [2.55, 6.438, 23.201], [0.807, 6.558, 19.076], [6.052, 6.44, 23.203], [4.301, 5.145, 22.832], [0.673, 4.498, 16.243], [4.299, 3.672, 21.443], [9.55, 9.244, 23.264], [9.554, 1.188, 23.212], [3.918, 0.651, 16.088], [9.751, 7.641, 19.564], [2.598, 8.918, 17.964], [2.55, 1.185, 23.214], [7.715, 0.307, 15.678], [6.05, 4.0, 23.258], [4.017, 1.158, 19.208], [4.992, 4.859, 16.364], [6.257, 9.33, 19.626], [2.55, 2.555, 21.738], [0.802, 6.397, 21.248], [4.302, 6.398, 21.248], [2.555, 9.243, 23.259], [9.53, -0.07, 19.017], [9.555, 6.438, 23.205], [1.68, 0.374, 17.251], [0.81, 8.066, 17.584], [0.802, 1.145, 21.256], [10.137, 5.085, 18.095], [0.619, 2.94, 14.825], [9.55, 2.557, 21.737], [8.931, 3.369, 18.044], [4.299, 1.146, 21.256], [6.055, 7.809, 21.729], [9.121, 3.995, 16.018], [4.304, -0.108, 22.839], [4.307, 8.925, 21.445], [7.303, 9.867, 17.427], [7.539, 0.505, 19.242], [0.802, 3.672, 21.446], [2.674, 9.232, 13.905], [2.567, 1.92, 10.759], [5.776, 1.181, 15.678], [8.374, 5.87, 16.615], [0.364, 6.755, 13.749], [8.169, 2.32, 12.36], [4.065, 2.199, 17.367], [7.763, 1.784, 17.457], [6.558, 3.652, 14.756], [9.659, 10.035, 16.153], [4.27, 7.525, 17.306], [9.412, 8.779, 17.877], [6.973, 9.499, 14.407], [4.758, 5.845, 14.15], [1.337, 5.557, 12.339], [5.976, 2.979, 17.008], [3.442, 5.903, 12.667], [2.079, 5.622, 17.323], [8.503, 3.32, 14.071], [2.279, 3.002, 13.834]]}, "run_times": ["melt and quench of 2 cells with the learned potential PET-MAD, 64 runs (164 atoms): 3,988 to 5,623 s each on 4 vCPUs (AMD EPYC).", "r²SCAN relaxation, 127 runs (164 atoms): 100 to 1,087 s each on 16 vCPUs (AMD EPYC, Intel Xeon).", "HSE06 single point, 4 runs (164 atoms): 388 to 533 s each on 16 vCPUs (AMD EPYC)."]}